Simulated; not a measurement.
{"formula": "Mg8Cu", "space_group": "I4/mmm", "property": "electric field gradients and quadrupole couplings", "method": {"name": "r²SCAN", "program": "dft", "known_error": "In our tests on 74 crystals, 83 quadrupole couplings of various elements lay typically 10% from the measured ones, and within 25% four times in five, though small ones can be far off."}, "caution": "Some of these results are doubtful; see the notes after them.", "structure": {"cell": {"a": 10.348, "c": 3.477}, "sites": [["Mg", "8h", 0.3476, 0.3476, 0], ["Mg", "8i", 0.3334, 0, 0], ["Cu", "2a", 0, 0, 0]], "relaxed_in": "r²SCAN", "starting_structure": "a calculated one from the Alexandria database"}, "values": {"sites": null}, "ground_state": {"method": "r²SCAN", "program": "dft", "energy_above_hull_meV_per_atom": 69, "magnetic_order": "none"}, "notes_on_the_results": {"notes": ["The gradients are for atoms at rest. Vzz is the tensor's principal value of largest size, in 10²¹ V/m², and η its asymmetry. C_Q is the size of eQVzz/h, for ⁶³Cu, which has spin 3/2 and Q = −220 mb (Stone, IAEA, INDC(NDS)-0833, 2021). A site's number counts its element's sites in the structure's order. None is given as a value, since a gradient at Cu didn't settle.", "The gradient at Cu didn't settle, since its Vzz of about +0.40 changes by 0.13 on a coarser mesh of k-points.", "Vzz at other sites: Mg1 −0.14, Mg2 +0.21 (with η = 0.83, so of unsure sign).", "At another element's site that isn't called unsure, a coarser mesh of k-points may change the gradient by up to a quarter, or by 0.04 × 10²¹ V/m² where it is small."]}, "run_times": {"this_property": ["r²SCAN single point with electric field gradients (9 atoms, 2,187 k-points): 10 s on 16 vCPUs (AMD EPYC).", "r²SCAN single point with electric field gradients (9 atoms, 1,029 k-points): 19 s on 4 vCPUs (AMD EPYC).", "Together these used 3.9 vCPU-minutes."]}}